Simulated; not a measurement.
{"formula": "La2Pd17", "space_group": "R-3m", "property": "orbital make-up of the electronic states", "method": {"name": "r²SCAN, with Löwdin's projections of the states", "program": "our DFT code", "known_error": "In our tests on 61 crystals, our DFT code and VASP agreed within 0.05 eV on a centre and 1 point on a share nine times in ten, but another choice of orbitals often changes a share by 10 to 60% of itself, and typically moves a centre by 0.1 eV, or by 0.3 for an early metal's d and 0.7 for a metal's p."}, "notes": ["Our DFT code projects the states on free atoms' orbitals, made orthogonal by Löwdin's method, and our own script averages over energy, so counts and shares are approximate.", "A shell's centre is the mean energy of the middle 80% of its filled states, over all its element's atoms, and its marks are the means around their 10% and 90% points. Its count includes its share of the bonds, so a formally empty shell has one too.", "Energies are from the Fermi level, and states are counted down to −12 eV, or −17 for La 5d. A shell may have gaps between its marks, so its centre is a mean and needn't be a level. Weight in a distant band can pull a mark far out, and the centre too.", "Densities of states are of both spins, and are converged to about 5%, except beside narrow peaks and in dips. Those at the Fermi level are averaged over about 0.1 eV, so beside a steep edge they take in its tail.", "The rest of the states lies in shells that aren't named, such as most elements' outer s, or in no orbital, as between the atoms. Most metals' empty p shells aren't projected on, so their neighbours' counts and shares take in part of that weight.", "The d shell of La is wide enough to take in part of the neighbours' states, so its weight in the filled states and at the Fermi level can be too high.", "The f shell of La is empty in the free atom, so its count is mixed in from other states, and its weight in the filled states and at the Fermi level depends much on the projection."], "structure": {"cell": {"a": 9.145, "c": 13.459}, "sites": [["La", "6c", 0, 0, 0.3332], ["Pd", "6c", 0, 0, 0.1007], ["Pd", "9d", 0.5, 0, 0.5], ["Pd", "18f", 0.3008, 0, 0], ["Pd", "18h", 0.1645, 0.8355, 0.4875]], "relaxed_in": "r²SCAN", "starting_structure": "a calculated one from the Alexandria database"}, "values": {"filled_shells": {"La 5d": {"electrons_per_atom": 1.8, "centre_eV": -2.64, "lower_mark_eV": -4.5, "upper_mark_eV": -0.8}, "La 4f": {"electrons_per_atom": 0.2, "centre_eV": -1.91, "lower_mark_eV": -3.9, "upper_mark_eV": -0.6}, "Pd 4d": {"electrons_per_atom": 9.3, "centre_eV": -2.53, "lower_mark_eV": -4.5, "upper_mark_eV": -0.6}}, "states_at_the_fermi_level_per_eV_per_atom": 1.16, "mean_states_per_eV_per_atom_in_ranges_from_the_fermi_level": {"−1.5 to 0 eV": 1.71, "−0.3 to 0 eV": 1.14, "0 to 0.3 eV": 0.81, "0 to 1.5 eV": 0.39}, "shares_at_the_fermi_level_percent": {"Pd 4d": 90, "La 5d": 2, "the rest": 8}, "states_at_the_fermi_level_per_eV_per_atom_of_its_element": {"La 5d": 0.23, "La 4f": 0.018, "Pd 4d": 1.17}}, "ground_state": {"method": "r²SCAN", "program": "our DFT code", "energy_above_hull_meV_per_atom": 10, "magnetic_order": "none"}, "notes_on_the_results": {"notes": ["Within 1.5 eV of the Fermi level the density of states, per eV and atom and averaged over about 0.1 eV, is highest (2.21) at −1.10 eV. Within 1.5 eV of the Fermi level it is lowest (0.22) at +0.50 eV."]}, "run_times": {"this_property": ["Our DFT code, r²SCAN single point with density of states (19 atoms, 5×5×5 k-mesh, 10×10×10 k-mesh for the density of states): 95 s on 16 vCPUs (Intel Xeon)."]}}